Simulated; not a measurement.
{"formula": "La3RhAg", "space_group": "Cmcm", "property": "optical response and colour of a metal", "method": {"name": "r²SCAN", "program": "dft", "known_error": "In our tests on 21 metals, its reflectance near 633 nm missed the measured one by 4 percentage points in the median, but by 19 to 28 in copper, TiN and AuAl₂, and in an earlier test by 38 in VN."}, "notes": ["The spectrum is that of independent particles, without local fields or spin–orbit coupling. The free electrons' damping isn't calculated, but taken as 0.1 eV. The transitions between bands are smeared by 0.1 eV, and their lifetimes, which would smooth peaks and dips, are left out.", "A reflectance is a flat surface's at normal incidence, and the colour is that of its mirror reflection in daylight. They and ε are means over polarisations. The film is free-standing and has that mean ε, and the sunlight is AM1.5G. The sphere is far smaller than the wavelength, and a value for a range is a mean over photon energy.", "r²SCAN puts the filled d bands of Ag too high, so any transitions from them begin too low, in a true metal by some tenths of an eV. r²SCAN misplaces the f levels of La, so the transitions from or to them are unreliable.", "The lowest plasmon is taken as the first energy at which ε₁ rises through zero with an ε₂ under 2, or under 5 if that zero is sharp. The strongest peak of energy loss can lie far higher. Over 8 eV ε₁ often grazes zero, so the plasmon can be many eV wide, and another zero could have counted. Its energy hasn't been tested against measurement."], "caution": "The crystal's structure or ground state is in some doubt; see the notes after the results.", "structure": {"cell": {"a": 4.808, "b": 11.615, "c": 10.481}, "sites": [["La", "4c", 0, 0.0663, 0.25], ["La", "8f", 0, 0.3516, 0.04], ["Rh", "4a", 0, 0, 0], ["Ag", "4c", 0, 0.7726, 0.25]], "relaxed_in": "r²SCAN", "starting_structure": "a calculated one from the Alexandria database"}, "values": {"unscreened_plasma_energy_of_free_electrons_eV": 2.69, "least_unscreened_plasma_energy_over_polarisations_eV": 2.18, "polarisation_of_plasmon_and_onset": "along a", "lowest_plasmon_eV": 9.93, "interband_onset_eV": null, "reflectance_percent": {"450 nm": 47, "550 nm": 52, "633 nm": 59, "650 nm": 59}, "permittivity_at_633_nm": {"ε1": -5.0, "ε2": 17}, "interband_ε2": {"0.5 eV": 84, "0.75 eV": 54, "1 eV": 37, "1.25 eV": 26, "1.5 eV": 22, "2 eV": 16, "3 eV": 11, "5 eV": 6.4}, "plasmonic_quality_−ε1/ε2_at_633_nm": 0.29, "colour_CIELAB": {"L*": 78, "a*": 4, "b*": 6, "C*": 8}, "sunlight_absorbed_by_an_opaque_piece_percent": 41, "daylight_through_a_10_nm_film_percent": 32, "width_of_hyperbolic_range_eV": 0.0, "absorption_of_a_small_sphere_in_water_um2_per_um3": {"400 to 700 nm": 21, "700 to 1350 nm": 5.6}, "mean_interband_ε2_from_800_to_2500_nm": 41}, "ground_state": {"method": "r²SCAN", "program": "dft", "energy_above_hull_meV_per_atom": 32, "magnetic_order": "none"}, "notes_on_the_results": {"notes": ["The free electrons' plasma energy is 2.69 eV (3.1 along a, 2.2 along b and 2.8 along c). The plasmon is given for light polarised along a, where the crystal conducts best. That polarisation's ε₁ first rises through zero at 2.62 eV, but with an ε₂ of 8.2 that is too damped to count as a plasmon. The lowest zero that is sharp, or has little loss, is the plasmon at 9.93 eV.", "For light polarised along a, the ε₂ of the transitions between bands is already over 1 at 0.3 eV, the lowest energy that is looked at, so no onset is given. A clear window, in which it stays under 1 just above the plasmon, is looked for only where the plasmon lies under 5 eV.", "At 633 nm, depending on the polarisation, it reflects 61% along a, 59% along b and 57% along c, a contrast of 4 points.", "The absorption of a small sphere of it in water has no strong, clear peak between 0.5 and 5 eV, but rises to 83 μm² per μm³ by 5 eV. The sphere's plasmon needs ε₁ near −3.5 and a small ε₂.", "From 2.62 eV to 3.59 eV, ε₁ is negative for one polarisation and positive for another, and that is the widest of several such stretches. But to count as hyperbolic it has to be larger in size than ε₂ in both, and no such range is 0.05 eV wide. Within that stretch it comes nearest at 3.15 eV, where ε is 2.0 + 8.7i along a, −2.3 + 9.7i along b and −2.2 + 11i along c.", "The remaining notes are on the crystal's structure and ground state.", "Another structure of this formula, one built by analogy with a form of La₃RhSn, in space group Pnma, lies 25 meV per atom below the crystal."]}, "run_times": {"this_property": ["r²SCAN single point with independent-particle optics (10 atoms, 240 k-points, 120-point k-mesh for the optics, 232 bands, k·p interpolation between the k-points): 3.2 min on 4 vCPUs (AMD EPYC)."]}}